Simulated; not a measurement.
{"property": "migration barrier of a dopant or an impurity", "host": "HfSiO4", "host_structure": "zircon-type", "guest": "F", "defect": "interstitial F", "charge": -1, "unpaired_electrons": 0, "choice_of_charge": "A rough first look in r²SCAN tried the charges +1 and −1. This one was taken as the lowest of those over part of the gap. It needn't be the stable one at a given Fermi level.", "definition": "The highest point of the lowest path that was found on which the guest can travel without end in at least one direction, counted from the defect's lowest form (a form is a relaxed local minimum), at a fixed charge and spin. As for diffusion in equilibrium, the path needn't pass through that form, though a guest that starts there has to get out of it first. The guest may take a host atom's site while that atom stays beside it (within 3.3 Å for the lowest form, unless the path has a lower one, and about 4.7 Å on the way, or 0.3 Å more in the larger cell). It leaves out the energy to form the defect, and any trapping at others.", "method": "Plane-wave PAW DFT in our DFT code, on the host's r²SCAN lattice, with the supercell fixed and all atoms free. Forms were relaxed from many starts and joined by climbing-image elastic bands, in r²SCAN at 420 eV, in 96 sites with one mean-value k-point. The search then went on from its low forms and hops in 324 sites with the Γ point. In all it took 83 relaxations and 63 bands in r²SCAN. r²SCAN's barrier is from single points on the deciding structures, at 520 eV with one mean-value k-point. HSE06's adds to each of those the change from r²SCAN to HSE06 in the 96-site cell, where both relaxed the forms and the bands. HSE06 had no search of its own. The barrier has no spin polarisation. Single points at 420 eV, with the searches' k-points, then tested the lowest form and the highest saddle against r²SCAN's triplet and, if that lay under 2.5 eV above, against a start with opposite spins. Warnings about magnetism can come from those. A charged cell has a uniform background, and no correction, which would nearly cancel in a barrier. There is no zero-point, thermal, spin–orbit or added dispersion term.", "known_errors": "Against measured barriers of interstitials, r²SCAN missed 13 in covalent semiconductors, mostly silicon, by 0.11 eV on average (at worst 0.75 too low); 5 of H, Li and He in TiO₂, SnO₂ and In₂O₃ by 0.42 eV on average (at worst 1.15 too low); and 10 loosely measured ones, most in nitrides, by 0.43 eV on average (at worst 1.15 too low). HSE06 did about as well. None was of a halogen or in HfO₂, ZrO₂ or Al₂O₃, and a measured barrier can include trapping or be along a harder direction. The search can miss a lower form or path. A second one, with other random starts and twice the effort, moved 3 of 97 barriers by over 0.1 eV. VASP, on the same structures, came within 0.02 eV of 18 r²SCAN barriers of closed-shell defects in hosts with a gap, on average, and 0.11 at worst.", "migration_barrier_eV": {"r2SCAN": 0.07, "HSE06": 0.07}, "r2SCAN_barrier_is_for_travel": "along [0 0 1]", "directions": {"about": "These are r²SCAN's as relaxed, and those by extent count from form A. Directions and planes are in the conventional cell, and stand for their equivalents, which together may span more dimensions than one path does. All but the lowest had a lighter search, and so are upper bounds.", "r2SCAN_barriers_by_extent_of_travel_eV": {"along [0 0 1]": 0.07, "in all three dimensions": 0.32}}, "path": {"about": "Structures and energies here are r²SCAN's as relaxed, before the final single points, and energies count from form A. A letter stands for all of a form's copies by symmetry, and a hop may be taken either way. Up to five of the lowest forms are listed, with those on the path. Other atoms than those named may lie well off their sites.", "forms": {"A": {"r2SCAN_energy_eV": 0.0, "is": "F between the sites. Nearest to the guest are 2 Hf at 2.17 Å, 4 O at 2.25 to 2.27 Å, 2 O at 2.62 to 2.64 Å and 2 Si at 2.66 to 2.68 Å."}, "B": {"r2SCAN_energy_eV": 0.03, "is": "F between the sites. Nearest to the guest are 2 Si at 1.84 Å and 4 O at 2.20 to 2.21 Å."}, "C": {"r2SCAN_energy_eV": 0.04, "is": "F between the sites. Nearest to the guest are 1 Si at 1.74 Å and 1 O at 2.15 Å."}}, "hops": [{"hop": 1, "between": ["C", "B"], "largest_moves": "F by 1.2 Å", "r2SCAN_energies_along_it_eV": [0.04, 0.06, 0.04, 0.07, 0.03], "is_the_highest": true}, {"hop": 2, "between": ["C", "B"], "largest_moves": "F by 0.9 Å", "r2SCAN_energies_along_it_eV": [0.04, 0.05, 0.07, 0.05, 0.03]}], "a_sequence_of_hops_that_repeats": [1, 2], "at_the_highest_saddle": "Nearest to the guest are 1 Si at 1.75 Å, 1 Si at 2.14 Å and 1 O at 2.16 Å.", "r2SCAN_top_of_the_lowest_path_found_that_passes_through_A_as_relaxed_eV": 0.16}, "r2SCAN_as_relaxed_by_sites_in_the_supercell_eV": {"96": 0.07, "324": 0.07, "96, for the larger cell's form and saddle": 0.07}, "structures": {"about": "The cells are the host's r²SCAN ones. The atoms are those within 4.5 Å of the guest, in Å from it, as r²SCAN relaxed them. The saddle needn't lie beside the lowest form.", "space_group": "I4_1/amd (141)", "conventional_cell_ang": [[6.582, 0.0, 0.0], [0.0, 6.582, 0.0], [0.0, 0.0, 5.971]], "supercell_ang": [[-9.872, 9.872, 8.957], [9.872, -9.872, 8.957], [9.872, 9.872, -8.957]], "lowest_form": ["F 0.00 0.00 0.00", "Hf 1.55 -1.33 -0.73", "Hf -1.57 -1.33 0.68", "O 2.06 0.79 -0.40", "O -2.08 0.79 0.35", "O 0.43 -1.82 1.26", "O -0.45 -1.80 -1.30", "O 0.44 1.89 1.75", "O -0.46 1.88 -1.80", "Si 1.69 1.92 0.71", "Si -1.72 1.92 -0.76", "O -1.57 -0.16 2.61", "O 1.55 -0.16 -2.65", "Si 1.64 -1.47 2.25", "Si -1.67 -1.47 -2.30", "O 2.83 -1.36 1.15", "Hf -1.68 1.92 2.19", "Hf 1.66 1.92 -2.24", "O -2.86 -1.36 -1.20", "O 1.61 3.16 -0.35", "O -1.63 3.16 0.30", "O 1.59 -0.20 3.27", "O -1.62 -0.20 -3.32", "O 1.69 -3.47 -0.38", "O -1.71 -3.47 0.33", "O 2.86 1.97 1.84", "O -2.88 1.97 -1.89", "O -1.71 -2.60 2.65", "O 1.68 -2.60 -2.69", "O 3.69 -1.38 -1.17", "O -3.71 -1.38 1.12", "Si -1.64 -1.37 3.69", "Si 1.62 -1.37 -3.74", "Hf 1.63 1.89 3.69"], "highest_saddle": ["F 0.00 0.00 0.00", "Si 1.51 0.78 -0.41", "Si -1.68 0.78 1.07", "O 0.51 1.21 -1.71", "O 2.05 -0.36 0.73", "O -2.17 -0.41 0.07", "O -0.49 0.80 2.21", "O -1.63 2.03 0.00", "O 0.44 -2.45 -0.81", "Hf -1.62 0.88 -1.90", "O 1.56 2.03 0.68", "O -0.45 -2.38 1.50", "Hf -1.67 -2.40 -0.39", "O -1.60 -1.20 -2.29", "Hf 1.67 -2.39 1.09", "Hf 1.66 0.85 2.56", "O 2.81 0.81 -1.48", "Si 1.64 -2.43 -1.90", "O 1.61 -1.21 -2.97", "O 1.63 -1.22 3.01", "O -2.88 0.93 2.20", "O 2.87 -2.46 -0.84", "Hf 1.65 0.90 -3.41", "Si -1.66 -2.44 2.58", "O -0.44 0.84 -3.87", "O -1.69 2.94 -2.33", "O -2.89 -2.52 1.53", "O -3.76 0.92 -1.53", "O -1.69 -1.23 3.66", "O 0.42 4.14 -0.85", "O -0.44 4.14 1.49", "Hf -1.65 4.12 -0.41", "O 3.76 0.93 2.22", "Hf -1.65 0.86 4.06", "Si -1.64 -2.41 -3.38", "O 1.64 2.93 2.99"]}, "warnings_in_any_run_including_those_set_aside": {"cutoff_below_recommended": "The cutoff of 420 eV is below the recommended 500 eV.", "changed_orbitals": "An atom's p, d or f electrons moved to other orbitals or atoms between two SCF runs.", "neb_end_point": "The first end point is at least 0.011 eV higher than another geometry on the same side of the energy maximum, so the barrier from this end point is underestimated.", "lost_moment": "An atom or the cell lost its initial magnetic moment."}, "run_times": ["a first look at one charge, with several r²SCAN relaxations side by side, in our DFT code (97 atoms): 249 s on 16 vCPUs (AMD EPYC).", "a stretch of the search, which is many r²SCAN relaxations and elastic bands, in our DFT code, 2 runs (97 to 325 atoms): 5,826 to 6,783 s each on 16 vCPUs (AMD EPYC).", "r²SCAN single point, in our DFT code, 2 runs (97 atoms): 22 to 25 s each on 16 vCPUs (AMD EPYC).", "r²SCAN single point, at the higher cutoff and on the finer mesh, in our DFT code, 5 runs (325 atoms): 123 to 151 s each on 16 vCPUs (AMD EPYC).", "relaxations in r²SCAN and then in HSE06, in our DFT code, 2 runs (97 atoms): 95 to 113 s each on 16 vCPUs (AMD EPYC).", "elastic bands in r²SCAN and then in HSE06, with their ends' relaxations, in our DFT code, 3 runs (97 atoms): 301 to 491 s each on 16 vCPUs (AMD EPYC).", "HSE06 single point, in our DFT code (97 atoms): 76 s on 16 vCPUs (AMD EPYC).", "r²SCAN single points that test a closed shell against spin-polarised states, in our DFT code, 3 runs (97 to 325 atoms): 65 to 633 s each on 16 vCPUs (AMD EPYC)."]}